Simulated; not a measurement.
{"formula": "Ag2In2Se3S", "space_group": "C2", "property": "self-trapping of a carrier as a small polaron", "of": {"carrier": "hole"}, "method": {"name": "r²SCAN+rVV10 supercell at one k-point, searched from several distortions in PBEsol, with the carrier's self-interaction avoided by taking its energy from an orbital of the distorted, neutral cell and its forces from a run with a twentieth of it", "program": "VASP 6.6.1, with our DFT code for the permittivities", "known_error": "In 34 cases in oxides and halides, of which only three were free holes, it agreed with measurement on whether a carrier traps itself."}, "notes": ["A starting distortion around a single atom was calculated for Se, Ag and S, and for no other element.", "Only a few of the crystal's bonds and sites were distorted, so a trap elsewhere isn't ruled out.", "The remaining notes are on the crystal's structure and ground state.", "r²SCAN+rVV10 puts Cu's and Ag's filled d levels too high, so such a compound's gap is typically 0.6 to 1.1 eV too narrow, and can close."], "structure": {"cell": {"a": 13.032, "b": 6.131, "c": 5.966, "beta": 117.44}, "sites": [["Ag", "4c", 0.1118, 0, 0.8065], ["In", "4c", 0.1266, 0.5084, 0.3721], ["Se", "2a", 0, 0.7637, 0], ["Se", "4c", 0.2403, 0.2386, 0.2365], ["S", "2b", 0, 0.292, 0.5]], "relaxed_in": "r²SCAN+rVV10", "starting_structure": "a calculated one, made by putting other elements into a structure from the Materials Project or the Crystallography Open Database and relaxing it with the learned potential PET-OMat"}, "values": {"trapping_energy_eV": 0.0}, "ground_state": {"method": "r²SCAN+rVV10", "program": "our DFT code", "energy_above_hull_meV_per_atom": 2, "magnetic_order": "none"}, "notes_on_the_results": {"notes": ["The supercell has 48 atoms, and its images lie 11.3 Å apart. In that cell, at one mean-value k-point, away from Γ, VASP relaxed six starting distortions with PBEsol, in which none bound the hole, and then the likeliest of them with r²SCAN+rVV10. In r²SCAN+rVV10, at that k-point, the undistorted cell's highest filled orbital is 40% on Se, 36% on Ag and 19% on S, counting only what lies within spheres about the atoms.", "No self-trapped hole was found. From the likeliest starting structure it spread too far to count as localised in both functionals, even when the forces that it exerts on the atoms were artificially increased. So the trapping energy is given as 0. A large polaron, wider than the cell, isn't ruled out."]}, "run_times": {"this_property": ["Our DFT code, r²SCAN single point, 2 runs (8 atoms): 6 s (50 k-points) and 24 s (200 k-points) on 4 vCPUs (AMD EPYC).", "Our DFT code, r²SCAN single point with band energies (8 atoms, 135 k-points, bands at 179 k-points): 15 s on 16 vCPUs (AMD EPYC).", "Our DFT code, r²SCAN single point with band energies (8 atoms, 135 k-points, bands at 5 k-points): 18 s on 4 vCPUs (AMD EPYC).", "Our DFT code, r²SCAN DFPT Γ-point phonons, permittivity and Born charges with their ground state (8 atoms, 200 k-points, further k-points of its own for the field's response): 2.3 min on 16 vCPUs (AMD EPYC)."]}}